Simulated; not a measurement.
{"material": "amorphous SiO₂/largely crystalline HfO₂ with an oxide layer of 75% Sr and 25% Al", "family": "dipole layers between amorphous silica and largely crystalline hafnia", "design": {"dopant": "Al", "codopant": "Sr", "share": 75}, "added_cations_1e14_per_cm2": {"Al": 1.81, "Sr": 5.44}, "method": "Learned potentials made this structure. NEP89 quenched the two films, and PET-MAD relaxed them, and then, with every mass set to 25 u, melted the middle of the stack at 5000 K, held it at 3200 K for 4.5 ps, cooled it to 1400 K in 9 ps and then to 100 K, and relaxed it. r²SCAN at 500 eV (PAW, Γ point, dipole correction) then relaxed it for up to 12 steps, towards 0.12 eV/Å. Atoms tagged 0 stayed where the potentials put them, and those tagged 2 moved as one body. The undoped stacks' and crystalline oxides' values were calculated beforehand in the DFT code, with the same PAW files. A threshold shift is the vacuum step of a blank, which is the same stack with a layer of HfO₂, less this stack's.", "check_against_measurements": "This method missed its check: for six elements, differences between mean shifts were 0.32 V off, where 0.25 was allowed and predicting no change gives 0.44. That supports a large change's direction, and not its size. The other quantities are unchecked. Measured with Al alone, in other stacks: +40 mV for each 10¹⁴/cm² (Suarez-Segovia et al., IEEE Electron Device Letters), and +0.12 V for 0.56 nm of its oxide (Zheng et al., IEEE Transactions on Electron Devices, 2022). Measured with Sr alone, in other stacks: the most negative of five caps of unknown dose (Kirsch et al., Applied Physics Letters, 2008), whose shifts were 0.25 to 0.6 V in size (Sivasubramani et al., VLSI Symposium 2007).", "limits": "There is no silicon channel, gate metal or fixed charge, and the layer was put at the interface by hand. The potentials have no explicit long-range electrostatics. PET-MAD's energies favour large dipoles more than r²SCAN's do, so it probably exaggerates differences between layers. The slab's free faces can set its gap. The melt's height is fixed by an assumed volume for each oxide, which the added thickness mostly repeats.", "note": "This is one small glass. Its step scatters from glass to glass by 0.6 to 1.2 V, depending on the layer, so only the mean of many is a prediction. A state's shares are as the DFT code divides it among the atoms, and another division would give other shares.", "zero_of_the_shifts": "The blank only adds HfO₂ to HfO₂, which should shift nothing, yet its vacuum step lies 0.26 ± 0.05 V from that of the stack with no layer, for an unknown cause. So the zero of these shifts is unsure by about that much, and those from the blank were mostly more negative than the measured ones.", "threshold_shift_of_all_cells_V": {"mean": -0.864, "standard_error": 0.083, "cells": 128, "mean_from_the_stack_with_no_layer": -0.599}, "r2SCAN": {"vacuum_step_hafnia_less_silica_eV": -1.601, "slab_gap_eV": 3.94, "highest_filled_state_shares": {"Si": 0.03, "O": 0.95, "Hf": 0.0, "Sr": 0.01, "Al": 0.01}, "lowest_empty_state_shares": {"Si": 0.0, "O": 0.39, "Hf": 0.61, "Sr": 0.0, "Al": 0.0}, "threshold_shift_V": 0.196, "largest_force_left_eV_per_angstrom": 0.081, "dopants": {"Al": {"effective_coordination_number": 3.98, "oxygen_bond_angstrom": 1.75, "share_of_its_oxygens_on_Si": 0.43, "share_of_its_oxygens_on_Hf": 0.43}, "Sr": {"effective_coordination_number": 5.51, "oxygen_bond_angstrom": 2.543, "share_of_its_oxygens_on_Si": 0.58, "share_of_its_oxygens_on_Hf": 0.38}}, "Si_O_Si_bridges": 45, "oxygens_on_one_Si": 7, "O_O_bonds": 0}, "structure_from_the_learned_potentials": {"cell_angstrom": [10.5, 10.5, 29.0], "elements": "Si O Si O O Si Si O Si O O O O Si O Si O O O O Si O Si O O Si Si Si O O O O Si O O Si O O O Si O O O Si O Si O O O O O O O Si Si O O O O O O O Si Si Si O Si O O Si O O O Hf O O O Hf Hf O Hf O O O O O O O O O O Hf O O O Hf O O O Hf O O O O O Hf O O O Hf O Hf O Hf Hf O Hf O O O O O Hf Hf O Hf Hf O O O Hf O Hf Hf O O Hf O O O Hf O Hf Hf O O Sr O Al O O Sr O Sr Al Sr Sr O Sr O O", "tags": "00001100011011111111101000011110101011010100110101001100111000000000110012211121221212212221111111212211222122122122121112221111221221122122211111111111111111111", "positions_angstrom": [[4.75, 7.036, 8.842], [2.42, 5.132, 6.096], [0.911, 1.338, 6.361], [9.968, 1.146, 5.592], [8.578, 1.138, 12.778], [7.232, 5.58, 9.47], [4.015, 5.354, 6.473], [6.361, 6.863, 9.052], [9.177, 10.267, 6.024], [10.143, 8.12, 10.003], [5.668, 0.078, 12.178], [8.077, 5.046, 8.194], [3.238, 4.449, 10.278], [4.56, 0.972, 11.398], [6.36, 4.308, 9.951], [10.329, 8.327, 11.607], [3.22, 0.969, 12.239], [9.191, 7.581, 12.531], [4.636, 0.663, 9.748], [2.178, 8.458, 9.892], [1.756, 4.669, 9.617], [4.184, 5.686, 8.082], [2.849, 7.674, 11.284], [8.884, 2.545, 8.306], [4.571, 6.675, 5.685], [6.017, 2.934, 6.448], [1.333, 4.062, 6.689], [6.495, 2.961, 10.828], [1.283, 7.977, 12.159], [0.562, 1.83, 12.176], [3.643, 8.642, 12.335], [9.097, 10.41, 7.665], [0.908, 3.439, 12.278], [2.568, 8.235, 5.704], [2.523, 3.692, 12.697], [8.727, 3.839, 7.333], [10.239, 9.876, 12.125], [6.981, 1.659, 9.973], [7.56, 3.459, 6.244], [7.746, 6.895, 12.182], [10.188, 4.301, 6.696], [5.054, 2.552, 11.448], [1.618, 2.688, 5.855], [0.97, 7.788, 9.057], [1.25, 6.168, 9.223], [9.758, 0.908, 11.759], [4.386, 8.223, 7.781], [7.272, 3.482, 12.178], [6.209, 0.022, 7.7], [9.665, 0.879, 10.132], [0.701, 8.116, 7.522], [10.209, 9.089, 5.504], [0.739, 4.06, 10.758], [3.445, 4.782, 11.851], [6.171, 10.5, 6.07], [0.667, 1.459, 7.96], [8.017, 6.119, 10.789], [4.922, 4.916, 12.536], [4.185, 7.187, 10.324], [5.818, 1.536, 5.609], [7.659, 10.104, 5.494], [1.819, 3.884, 8.211], [4.148, 8.184, 6.159], [5.887, 1.155, 8.81], [1.2, 8.951, 6.218], [4.926, 4.071, 6.056], [9.696, 1.158, 8.55], [5.078, 9.391, 5.569], [7.305, 5.799, 13.33], [6.377, 4.466, 13.135], [1.77, 10.483, 6.23], [5.759, 2.565, 8.019], [6.807, 7.769, 19.762], [4.436, 2.53, 23.081], [0.436, 9.533, 21.493], [6.876, 4.338, 19.858], [7.233, 2.581, 17.954], [5.46, 9.521, 19.365], [7.102, 7.78, 21.978], [4.335, 2.507, 17.548], [4.439, 6.028, 23.08], [3.293, 0.78, 23.503], [3.221, 0.447, 15.718], [5.735, 7.778, 23.451], [1.575, 5.981, 17.751], [0.438, 6.032, 21.493], [5.686, 9.532, 21.494], [9.233, 6.397, 18.46], [0.483, 4.279, 23.448], [8.212, 2.53, 21.69], [8.214, 6.03, 21.688], [3.063, 4.234, 17.78], [9.765, 1.056, 19.019], [1.725, 9.613, 17.863], [4.408, 4.225, 19.43], [5.44, 6.012, 19.363], [4.36, 0.789, 19.414], [7.742, 7.744, 15.91], [8.542, 4.28, 23.501], [0.395, 5.874, 19.378], [5.684, 2.531, 21.494], [3.294, 7.781, 23.502], [1.746, 2.49, 17.797], [4.157, 6.073, 17.694], [0.433, 2.529, 21.49], [9.688, 2.529, 23.077], [3.292, 4.28, 23.506], [4.218, 7.804, 19.528], [5.734, 4.279, 23.45], [9.69, 9.529, 23.081], [9.299, 9.213, 18.284], [9.687, 6.029, 23.078], [0.486, 0.781, 23.45], [8.204, 4.461, 18.026], [1.851, 4.28, 21.977], [2.964, 9.531, 21.691], [3.052, 0.834, 17.846], [5.686, 6.029, 21.493], [3.049, 7.933, 15.912], [6.773, 9.594, 17.822], [1.307, 7.774, 19.722], [8.544, 0.782, 23.505], [4.438, 9.53, 23.08], [7.101, 0.78, 21.979], [6.151, 3.856, 14.59], [0.409, 9.698, 19.328], [7.901, 7.811, 17.817], [6.866, 0.751, 19.831], [2.961, 2.531, 21.692], [2.965, 6.029, 21.691], [5.626, 2.543, 19.295], [5.734, 0.782, 23.452], [1.851, 0.779, 21.976], [2.856, 7.726, 17.937], [6.747, 5.94, 17.748], [8.213, 9.53, 21.697], [1.853, 7.78, 21.977], [1.689, 0.798, 19.853], [8.544, 7.777, 23.504], [0.485, 7.781, 23.449], [7.1, 4.28, 21.977], [1.719, 4.291, 19.816], [8.097, 0.643, 17.923], [0.545, 2.542, 19.406], [4.262, 9.462, 17.586], [9.722, 4.06, 19.305], [8.596, 2.805, 14.592], [9.221, 4.324, 16.392], [5.262, 9.013, 12.787], [6.654, 8.047, 12.358], [2.724, 6.189, 12.061], [5.613, 6.403, 15.561], [5.287, 9.076, 14.583], [7.88, 9.644, 14.328], [4.062, 9.38, 15.799], [0.784, 5.396, 15.301], [3.964, 2.578, 14.589], [2.909, 4.32, 15.838], [1.928, 10.049, 13.424], [8.414, 0.782, 16.024], [0.028, 4.039, 13.462]]}, "structure_after_r2SCAN": {"cell_angstrom": [10.5, 10.5, 29.0], "elements": "Si O Si O O Si Si O Si O O O O Si O Si O O O O Si O Si O O Si Si Si O O O O Si O O Si O O O Si O O O Si O Si O O O O O O O Si Si O O O O O O O Si Si Si O Si O O Si O O O Hf O O O Hf Hf O Hf O O O O O O O O O O Hf O O O Hf O O O Hf O O O O O Hf O O O Hf O Hf O Hf Hf O Hf O O O O O Hf Hf O Hf Hf O O O Hf O Hf Hf O O Hf O O O Hf O Hf Hf O O Sr O Al O O Sr O Sr Al Sr Sr O Sr O O", "tags": "00001100011011111111101000011110101011010100110101001100111000000000110012211121221212212221111111212211222122122122121112221111221221122122211111111111111111111", "positions_angstrom": [[4.75, 7.036, 8.842], [2.42, 5.132, 6.096], [0.911, 1.338, 6.361], [9.968, 1.146, 5.592], [8.539, 1.256, 12.613], [7.234, 5.581, 9.44], [4.015, 5.354, 6.473], [6.361, 6.863, 9.052], [9.177, 10.267, 6.024], [10.167, 8.195, 9.997], [5.704, 0.142, 12.079], [8.077, 5.046, 8.194], [3.248, 4.54, 10.255], [4.561, 1.015, 11.339], [6.328, 4.334, 9.914], [10.366, 8.388, 11.594], [3.229, 1.036, 12.175], [9.248, 7.586, 12.468], [4.606, 0.702, 9.706], [2.199, 8.452, 9.866], [1.768, 4.689, 9.586], [4.184, 5.686, 8.082], [2.87, 7.718, 11.275], [8.884, 2.545, 8.306], [4.571, 6.675, 5.685], [6.017, 2.934, 6.448], [1.333, 4.062, 6.689], [6.518, 2.98, 10.772], [1.323, 8.048, 12.143], [0.594, 1.834, 12.174], [3.695, 8.724, 12.261], [9.097, 10.41, 7.665], [0.953, 3.444, 12.183], [2.568, 8.235, 5.704], [2.553, 3.717, 12.612], [8.727, 3.839, 7.333], [10.206, 9.912, 12.172], [6.99, 1.655, 9.951], [7.56, 3.459, 6.244], [7.821, 6.94, 12.024], [10.188, 4.301, 6.696], [5.087, 2.585, 11.429], [1.618, 2.688, 5.855], [0.97, 7.788, 9.057], [1.215, 6.174, 9.23], [9.78, 0.946, 11.718], [4.386, 8.223, 7.781], [7.347, 3.549, 12.061], [6.209, 0.022, 7.7], [9.718, 0.849, 10.111], [0.701, 8.116, 7.522], [10.209, 9.089, 5.504], [0.754, 4.002, 10.662], [3.474, 4.842, 11.822], [6.171, 10.5, 6.07], [0.667, 1.459, 7.96], [8.129, 6.097, 10.688], [4.962, 4.926, 12.498], [4.19, 7.179, 10.326], [5.818, 1.536, 5.609], [7.659, 10.104, 5.494], [1.819, 3.884, 8.211], [4.148, 8.184, 6.159], [5.887, 1.155, 8.81], [1.2, 8.951, 6.218], [4.926, 4.071, 6.056], [9.696, 1.158, 8.55], [5.078, 9.391, 5.569], [7.316, 5.896, 13.177], [6.462, 4.518, 13.025], [1.77, 10.483, 6.23], [5.759, 2.565, 8.019], [7.172, 7.893, 19.319], [4.835, 2.648, 22.621], [0.835, 9.652, 21.033], [7.246, 4.449, 19.417], [7.597, 2.689, 17.489], [5.826, 9.622, 18.929], [7.501, 7.898, 21.518], [4.654, 2.603, 17.126], [4.837, 6.147, 22.62], [3.692, 0.899, 23.043], [3.481, 0.52, 15.382], [6.134, 7.897, 22.991], [1.885, 6.091, 17.323], [0.837, 6.15, 21.033], [6.085, 9.651, 21.034], [9.554, 6.522, 18.079], [0.882, 4.398, 22.988], [8.611, 2.648, 21.23], [8.613, 6.148, 21.228], [3.391, 4.35, 17.377], [10.133, 1.162, 18.61], [2.028, 9.736, 17.444], [4.788, 4.33, 18.986], [5.791, 6.132, 18.94], [4.747, 0.9, 18.998], [8.091, 7.813, 15.486], [8.941, 4.398, 23.041], [0.725, 5.976, 18.937], [6.082, 2.649, 21.034], [3.693, 7.899, 23.042], [2.069, 2.602, 17.33], [4.455, 6.211, 17.331], [0.832, 2.647, 21.03], [10.086, 2.647, 22.617], [3.69, 4.399, 23.046], [4.57, 7.923, 19.156], [6.132, 4.397, 22.99], [10.089, 9.647, 22.621], [9.629, 9.328, 17.874], [10.086, 6.147, 22.618], [0.885, 0.899, 22.99], [8.548, 4.602, 17.622], [2.25, 4.398, 21.517], [3.363, 9.649, 21.231], [3.374, 0.948, 17.489], [6.085, 6.148, 21.033], [3.237, 8.041, 15.562], [7.101, 9.705, 17.349], [1.671, 7.887, 19.276], [8.943, 0.9, 23.045], [4.837, 9.649, 22.62], [7.5, 0.898, 21.519], [6.337, 3.912, 14.483], [0.738, 9.829, 18.895], [8.242, 7.916, 17.374], [7.251, 0.861, 19.382], [3.36, 2.649, 21.232], [3.364, 6.147, 21.231], [5.996, 2.652, 18.828], [6.133, 0.9, 22.992], [2.249, 0.898, 21.516], [3.149, 7.83, 17.596], [7.066, 6.065, 17.32], [8.612, 9.649, 21.237], [2.252, 7.898, 21.516], [2.077, 0.929, 19.388], [8.943, 7.896, 23.044], [0.884, 7.9, 22.989], [7.499, 4.398, 21.516], [2.094, 4.4, 19.353], [8.468, 0.725, 17.524], [0.893, 2.668, 18.95], [4.561, 9.541, 17.22], [10.078, 4.177, 18.891], [8.765, 2.931, 14.406], [9.616, 4.468, 16.053], [5.364, 9.028, 12.57], [6.743, 8.109, 12.026], [2.761, 6.246, 12.117], [5.773, 6.524, 15.238], [5.546, 9.036, 14.344], [7.999, 9.753, 14.034], [4.288, 9.451, 15.465], [1.144, 5.612, 14.86], [4.187, 2.625, 14.305], [3.268, 4.511, 15.453], [1.961, 10.141, 13.41], [8.868, 0.831, 15.656], [0.071, 4.156, 13.28]]}, "run_times": ["melt and quench of 2 cells with the learned potential PET-MAD, 64 runs (161 atoms): 2,512 to 5,317 s each on 4 vCPUs (AMD EPYC, Intel Xeon).", "r²SCAN relaxation, 128 runs (161 atoms): 124 to 1,238 s each on 16 vCPUs (AMD EPYC, Intel Xeon).", "HSE06 single point, 4 runs (161 atoms): 548 to 778 s each on 16 vCPUs (AMD EPYC, Intel Xeon)."]}